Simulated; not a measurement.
{"formula": "PdZn2", "space_group": "Cmcm", "property": "Bader charges", "method": {"name": "r²SCAN, with Bader's analysis of the density", "program": "our DFT code", "known_error": "In our tests on over 100 crystals, our DFT code's and VASP's mean charges of an element differed by 0.01 e in the median, and by about 0.3 e at most, in perchlorates, where our DFT code's match a calculation with all the electrons."}, "notes": ["Sites are numbered by element in the order of the structure's list, and are given only where an element's atoms differ by 0.05 e or more.", "A Bader charge is not an oxidation state: in a salt it's usually smaller, and in an alloy it also counts how the atoms share the space.", "Our own script averages the atoms' charges, and gives any maximum of the density on a bond between two like atoms of a non-metal or metalloid to those atoms.", "Electrons between the atoms, as in an electride, count as an atom's unless the density has a maximum there."], "caution": "The crystal's structure or ground state is in some doubt; see the notes after the results.", "values": {"mean_charges_e": {"Pd": -0.61, "Zn": 0.3}, "charges_of_unlike_sites_e": {"Zn1": 0.38, "Zn2": 0.23}, "mean_basin_volumes_Å3": {"Pd": 17.4, "Zn": 12.2}}, "structure": {"cell": {"a": 3.515, "b": 12.197, "c": 3.904}, "sites": [["Pd", "4c", 0, 0.0915, 0.25], ["Zn", "4c", 0, 0.4234, 0.25], ["Zn", "4c", 0, 0.7548, 0.25]], "relaxed_in": "r²SCAN", "starting_structure": "a calculated one from the Open Quantum Materials Database"}, "ground_state": {"method": "r²SCAN", "program": "our DFT code", "energy_above_hull_meV_per_atom": 2, "magnetic_order": "none"}, "notes_on_the_results": {"notes": ["The remaining notes are on the crystal's structure and ground state.", "The crystal's relaxation moved far from the starting structure."]}, "run_times": {"this_property": ["Our DFT code, r²SCAN single point with Bader charges (6 atoms, 1,080 k-points): 29 s on 4 vCPUs (Intel Xeon)."]}}